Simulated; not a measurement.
{"formula": "Sr2VO4", "space_group": "Pna2_1", "property": "a calculation that gave no result", "of": {"calculation": "a slab", "settings": {"faces": 3, "most_electrons": 3000, "hybrid_electrons": 1650, "states": true, "thickness": 12, "hybrid": true}, "face": "(1 0 1)", "cut": "2 of 2"}, "method": {"name": "a slab, for the crystal as relaxed in r²SCAN+U (U = 1 eV on V)", "program": "dft"}, "notes": ["The remaining notes are on the crystal's structure and ground state.", "A crystal with this formula and space group has been made, but this one began from another, predicted structure, and needn't have the same arrangement of atoms.", "r²SCAN+U can choose the wrong magnetic order, or give one to a crystal that really has none.", "A U can give moments to a compound with one d electron that really has none, as it does the metal SrVO₃, and VO₂, whose ions really pair."], "caution": "Some of these results are doubtful; see the notes after them.", "structure": {"cell": {"a": 14.03, "b": 5.805, "c": 10.136}, "sites": [["Sr", "4a", 0.0494, 0.2311, 0], ["Sr", "4a", 0.1205, 0.1903, 0.357], ["Sr", "4a", 0.1302, 0.7291, 0.778], ["Sr", "4a", 0.205, 0.6918, 0.1333], ["V", "4a", 0.0283, 0.2755, 0.6471], ["V", "4a", 0.2227, 0.6973, 0.4886], ["O", "4a", 0.012, 0.0647, 0.7693], ["O", "4a", 0.0274, 0.4694, 0.2173], ["O", "4a", 0.046, 0.7836, 0.0046], ["O", "4a", 0.1222, 0.8639, 0.5362], ["O", "4a", 0.1385, 0.3852, 0.5846], ["O", "4a", 0.1992, 0.1398, 0.1315], ["O", "4a", 0.209, 0.4501, 0.9251], ["O", "4a", 0.2426, 0.5073, 0.3536]], "relaxed_in": "r²SCAN+U (U = 1 eV on V)", "starting_structure": "a calculated one from the Open Quantum Materials Database"}, "ground_state": {"method": "r²SCAN+U", "program": "dft", "energy_above_hull_meV_per_atom": 8, "magnetic_order": "antiferromagnetic"}, "notes_on_the_results": {"notes": ["Those differ slightly, which adds to the error of any difference between the runs, and can by itself fail a check.", "The slab of (1 0 1) gave no values. A run needed more time or memory than it was given.", "The remaining notes are on the crystal's structure and ground state.", "Another structure of this formula, a measured one (COD 1008477) in space group I4/mmm, lies 8 meV per atom below the crystal."]}, "run_times": {"this_calculation": ["The learned potential PET-OMat, first guess at the structure, which DFT may not use (56 atoms): 17 s on 4 vCPUs (AMD EPYC).", "The learned potential PET-OMat, screening and relaxations of candidate slabs, 7 runs: from 9 s (at most 96 atoms) to 15 min (at most 200 atoms, 11 faces) on 16 vCPUs (AMD EPYC), summing to 26 min.", "r²SCAN+U single point, 3 runs (168 atoms, spin-polarised, cell with vacuum): from 42 min to 72 min (both of those: 8 k-points) on 32 vCPUs, summing to 3.0 h.", "r²SCAN+U single point, 21 runs (spin-polarised): from 52 s (56 atoms, 24 k-points) to 18 min (112 atoms, 8 k-points, cell with vacuum) on 16 vCPUs (Intel Xeon), summing to 2.4 h.", "r²SCAN+U single point, 10 runs (spin-polarised, cell with vacuum): from 7.9 min (112 atoms, 40 k-points) to 69 min (168 atoms, 40 k-points) on 32 vCPUs, summing to 6.2 h.", "r²SCAN+U relaxation in a fixed cell, 12 runs (spin-polarised): from 1.8 min (56 atoms, 16 k-points, 6 steps) to 95 min (168 atoms, 8 k-points, cell with vacuum, 21 steps) on 16 vCPUs, summing to 4.6 h.", "r²SCAN+U relaxation in a fixed cell, 4 runs (spin-polarised): from 8.9 min (56 atoms, 320 k-points, 7 steps) to 65 min (168 atoms, 21 k-points, cell with vacuum, 9 steps) on 32 vCPUs, summing to 2.4 h.", "r²SCAN+U single point with band energies, 3 runs (spin-polarised): from 28 s (56 atoms, 8 k-points, bands at 1 k-point) to 31 min (168 atoms, 10 k-points, bands at 22 k-points, cell with vacuum) on 16 vCPUs (Intel Xeon), summing to 46 min.", "r²SCAN+U single point with band energies (168 atoms, 40 k-points, bands at 22 k-points, spin-polarised, cell with vacuum): 43 min on 32 vCPUs (Intel Xeon).", "HSE06 single point with band energies (56 atoms, 8 k-points, bands at 2 k-points, spin-polarised): 3.5 min on 32 vCPUs (Intel Xeon).", "HSE06 single point (56 atoms, 6 k-points, spin-polarised, cell with vacuum): 77 min on 16 vCPUs (Intel Xeon).", "HSE06 single point, 2 runs (112 atoms, spin-polarised, cell with vacuum): 4.3 h (6 k-points) and 7.8 h (8 k-points) on 32 vCPUs.", "HSE06 single point, with its SCF unconverged (112 atoms, 8 k-points, spin-polarised, cell with vacuum): 33 min on 32 vCPUs (AMD EPYC).", "r²SCAN+U single point, with its SCF unconverged (168 atoms, 8 k-points, spin-polarised, cell with vacuum): 93 min on 32 vCPUs (Intel Xeon).", "r²SCAN+U single point, out of memory, 2 runs (168 atoms, spin-polarised, cell with vacuum): 10 s (8 k-points) and 72 s (40 k-points) on 32 vCPUs.", "Together these used 1005 vCPU-hours."]}}